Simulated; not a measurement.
{"material": "amorphous Ge₁₅P₁₂Se₇₃", "nominal_atomic_percent": {"Ge": 15.0, "P": 12.0, "Se": 73.0}, "how_its_cells_were_made": "A learned potential (a NEP) cooled 6 melts of about 100 atoms (starting temperature 1200 K) at 0.7 K/ps, under 0.3 GPa, and another, PET-MAD, annealed them. VASP, in r²SCAN+rVV10 without spin, then relaxed each glass's atoms and volume at 0 K. The melts were cooled under a load, which was chosen to bring six trial glasses near their measured densities. So fast a quench leaves more disorder than a real glass has, and the composition may really crystallise or unmix.", "cells": 6, "density": {"method": "The volume that VASP's r²SCAN+rVV10 gave after the learned potential's quench.", "known_error": "It was about 4% under the measured density in 32 chalcogenide glasses and films.", "g_per_cm3": 4.04}, "thermal_conductivity": {"method": "Calculated by the harmonic theory of Allen and Feldman, in r²SCAN+rVV10 without spin, by our plane-wave PAW DFT code. That relaxed each cell's atoms again at its volume, to 0.003 eV/Å, and found its force constants by perturbation theory, at 300 eV and Γ. They were interpolated to 4×4×4 wavevectors, with the long-ranged forces of the Born charges. A mode's diffusivity sums its couplings to the others by the heat flux, and we gave that sum's delta function a Gaussian's standard deviation of 0.4 to 0.41 meV, which is four spacings of the lower half of the modes. The modes have Bose–Einstein statistics, and the structure is frozen at every temperature. Anharmonicity, the long free paths of sound waves, any electrons' heat and a film's interfaces are left out.", "known_error": "It usually reads low, and it failed its check on changes. For about 35 chalcogenide glasses and films at room temperature, it gave a median of about 0.75 of the measured value, and 0.6 to 1.15 for eight in ten. Most bulk selenides read about 0.7, as did Ge₂Sb₂Te₅, the best-measured film, while one laboratory's films and two Te-rich glasses mostly read high. It followed the changes among bulk Ge–Ga–Se glasses, but among like tellurides it did worse than assuming none. Other temperatures are unchecked, and many such glasses soften or crystallise below 600 K.", "numerical_tests": "In tests on about ten chalcogenide cells, another k-point moved the value at 300 K by up to 4%, and the recommended 500 eV by about 1% at most. Leaving out the Born charges' forces lowered it by 2 to 6%. VASP's force constants, with our own sum, gave 7% more in one cell. Twice the atoms moved GeSe₂'s by −1 ± 3%.", "cautions": ["Some of these results are doubtful; see the notes after them."], "at_300_k_w_per_m_k": 0.139, "its_standard_error_over_the_cells": 0.002, "by_cell_at_300_k_w_per_m_k": {"1": 0.14, "2": 0.128, "3": 0.144, "4": 0.143, "5": 0.137, "6": 0.143}, "thermal_diffusivity_at_300_k_mm2_per_s": 0.107, "by_temperature_w_per_m_k": {"100 K": 0.127, "150 K": 0.134, "200 K": 0.137, "250 K": 0.138, "300 K": 0.139, "400 K": 0.14, "500 K": 0.141, "600 K": 0.141}, "notes_on_the_results": {"cautions": ["In cells 5 and 6, some interpolated modes away from Γ are imaginary, and are left out."]}}, "minimum_thermal_conductivity": {"method": "Cahill and Pohl's formula, for comparison, with the speeds of sound from Voigt's averages of VASP's r²SCAN+rVV10 elastic constants. For those a learned potential proposed how the ions follow a strain.", "known_error": "It reads high. For about 35 chalcogenides, the value at 300 K was a median 1.3 times the measured one, and 1.1 to 2.1 for eight in ten. Such cells' Young's moduli average about 14% under the measured ones, so the speeds are probably a little low.", "longitudinal_and_transverse_speeds_km_per_s": [2.16, 1.15], "at_300_k_w_per_m_k": 0.26, "at_high_temperature_w_per_m_k": 0.26}, "thermodynamics": {"method": "Our harmonic sums over the same r²SCAN+rVV10 modes of our DFT code, at constant volume.", "known_error": "They weren't checked against measurements. They leave out anharmonicity, expansion, the glass transition and the configurational entropy.", "heat_capacity_j_per_g_k": {"100 K": 0.225, "150 K": 0.272, "200 K": 0.298, "250 K": 0.313, "300 K": 0.322, "400 K": 0.331, "500 K": 0.336, "600 K": 0.339}, "vibrational_entropy_at_300_k_j_per_k_and_mole_of_atoms": 39.5, "zero_point_energy_mev_per_atom": 30.2}, "vibrations": {"method": "Our sums over the same harmonic r²SCAN+rVV10 modes and Allen–Feldman diffusivities of our DFT code, with the cells pooled. A participation ratio is 1 where all atoms share a mode's energy equally.", "known_error": "They weren't checked against measurements. In four cells of various glasses, VASP's wavenumbers agreed within about 5 cm⁻¹ (root mean square). So small a cell describes the lowest band poorly, and overstates a localised mode's participation ratio.", "columns": ["per cent of the modes", "their mean diffusivity in mm²/s", "per cent of the conductivity at 300 K", "their mean participation ratio at Γ", "per cent of the infrared intensity at Γ, by the Born charges of every cell"], "by_wavenumber_per_cm": {"0 to 50": [15.8, 0.295, 46.8, 0.44, 1.8], "50 to 100": [24.2, 0.152, 36.4, 0.42, 5.2], "100 to 150": [16.8, 0.068, 11.2, 0.31, 5.9], "150 to 200": [7.1, 0.012, 0.8, 0.1, 4.0], "200 to 250": [8.2, 0.013, 0.9, 0.08, 17.1], "250 to 300": [14.7, 0.024, 3.1, 0.12, 32.0], "300 to 350": [6.0, 0.011, 0.5, 0.05, 12.3], "350 to 400": [4.6, 0.006, 0.2, 0.03, 10.1], "400 to 450": [1.6, 0.004, 0.1, 0.02, 4.4], "450 to 500": [0.4, 0.004, 0.0, 0.02, 4.4], "500 to 550": [0.4, 0.003, 0.0, 0.02, 2.9]}}, "dielectric_response": {"method": "Perturbation theory in r²SCAN+rVV10 by our DFT code, on one shifted k-point, with the ions' part from the harmonic modes at Γ. One soft mode can dominate that part in a cell, so these are medians over every cell.", "known_error": "These weren't checked against measurements, and defect levels in a quenched cell's gap can inflate them. In 99 chalcogenide cells the electronic constant was a median 6% above that of a method in VASP, and the static one 9%. In cells 3 and 6, the program warned that the k-points may be too few for this response.", "electronic_dielectric_constant": 7.09, "static_dielectric_constant": 10.1, "mean_born_charges_e": {"Ge": 2.35, "P": 1.39, "Se": -0.72}}, "run_times": ["r²SCAN+rVV10 relaxation, perturbation theory with a field and Allen–Feldman sums in our DFT code, 6 runs (100 atoms): 912 to 1,538 s each on 16 vCPUs (AMD EPYC)."]}